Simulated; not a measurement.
{"series": "The ions of Pt(CO)₃₋ₙ(PF3)ₙ, in the gas", "what_changes": "the number of CO ligands that PF3 replaces, n", "about": "These values are gathered from the members' own records, and the series may have further members that aren't given here. A pair of members is compared in the methods that have both. The methods disagree on it if two put it in opposite orders, each by more than any stated margin, and it's otherwise too close to tell if one is within that margin. Signs are counted likewise. A percentage is null where the mean size is within the margin. Agreement between methods doesn't show that they're right.", "quantities": [{"quantity": "the vertical ionisation energy, in eV", "methods_and_checks": ["Single points in PySCF, in a triple-zeta basis with diffuse functions (quadruple zeta for CCSD(T)), on ωB97X-D3(BJ) structures, with a shared spin–orbit shift and, unless the value is vertical, zero-point energy. A member may never have been made. The check that follows covers only the members that are marked as within it. On 24 measured vertical ionisation energies of transition metals' compounds (d⁰ and d¹⁰ halides and oxides, metallocenes and two carbonyls), ωB97M-V is off by a mean of 0.22 eV (2.3%), which passes the limit of 5% that was set beforehand, as do its trends."], "members": [{"member": "Pt(CO)3", "ωB97M-V": 9.28, "PBE0-D3(BJ)": 9.4, "r²SCAN-D4": 9.47, "B2GP-PLYP-D3(BJ)": 9.51, "CCSD(T)": 9.32}, {"member": "Pt(CO)2(PF3)", "ωB97M-V": 9.27, "PBE0-D3(BJ)": 9.31, "r²SCAN-D4": 9.28, "B2GP-PLYP-D3(BJ)": 9.45}, {"member": "Pt(PF3)3", "ωB97M-V": 9.65, "PBE0-D3(BJ)": 9.56, "r²SCAN-D4": 9.4, "B2GP-PLYP-D3(BJ)": 9.81}], "agreement": {"margin": 0.05, "all methods": {"on_each_member's_sign": {"agree": 3, "disagree": 0}, "on_each_pair's_order": {"agree": 1, "disagree": 1, "too_close_to_tell": 1}}, "PBE0-D3(BJ) against ωB97M-V": {"on_each_member's_sign": {"agree": 3, "disagree": 0}, "on_each_pair's_order": {"agree": 2, "disagree": 0, "too_close_to_tell": 1}, "mean_difference": 0.0233, "mean_absolute_difference_as_percent_of_the_mean_size": 0.9, "mean_absolute_difference_in_changes_between_members_as_percent_of_their_mean_size": 55.3}, "r²SCAN-D4 against ωB97M-V": {"on_each_member's_sign": {"agree": 3, "disagree": 0}, "on_each_pair's_order": {"agree": 1, "disagree": 1, "too_close_to_tell": 1}, "mean_difference": -0.0167, "mean_absolute_difference_as_percent_of_the_mean_size": 1.6, "mean_absolute_difference_in_changes_between_members_as_percent_of_their_mean_size": 115.8}, "B2GP-PLYP-D3(BJ) against ωB97M-V": {"on_each_member's_sign": {"agree": 3, "disagree": 0}, "on_each_pair's_order": {"agree": 2, "disagree": 0, "too_close_to_tell": 1}, "mean_difference": 0.19, "mean_absolute_difference_as_percent_of_the_mean_size": 2.0, "mean_absolute_difference_in_changes_between_members_as_percent_of_their_mean_size": 18.4}}}, {"quantity": "the adiabatic ionisation energy, in eV", "methods_and_checks": ["Single points in PySCF, in a triple-zeta basis with diffuse functions (quadruple zeta for CCSD(T)), on ωB97X-D3(BJ) structures, with a shared spin–orbit shift and, unless the value is vertical, zero-point energy. A member may never have been made. Each ion has the lowest form that any start reached. Other isomers weren't searched for, and may lie lower. The check that follows covers only the members that are marked as within it. On 23 measured adiabatic ionisation energies of transition metals' compounds (small oxides, carbonyls, Cp compounds and three monofluorides), ωB97M-V is off by a mean of 0.22 eV (2.9%), which passes the limit of 5% that was set beforehand, as do its trends."], "members": [{"member": "Pt(CO)3", "note": "It's within the check.", "ωB97M-V": 8.4, "PBE0-D3(BJ)": 8.57, "r²SCAN-D4": 8.72, "B2GP-PLYP-D3(BJ)": 8.66, "CCSD(T)": 8.45}, {"member": "Pt(CO)2(PF3)", "ωB97M-V": 8.32, "PBE0-D3(BJ)": 8.36, "r²SCAN-D4": 8.41, "B2GP-PLYP-D3(BJ)": 8.49}, {"member": "Pt(PF3)3", "ωB97M-V": 8.4, "PBE0-D3(BJ)": 8.33, "r²SCAN-D4": 8.27, "B2GP-PLYP-D3(BJ)": 8.48}], "agreement": {"margin": 0.05, "all methods": {"on_each_member's_sign": {"agree": 3, "disagree": 0}, "on_each_pair's_order": {"agree": 1, "disagree": 1, "too_close_to_tell": 1}}, "PBE0-D3(BJ) against ωB97M-V": {"on_each_member's_sign": {"agree": 3, "disagree": 0}, "on_each_pair's_order": {"agree": 1, "disagree": 0, "too_close_to_tell": 2}, "mean_difference": 0.0467, "mean_absolute_difference_as_percent_of_the_mean_size": 1.1, "mean_absolute_difference_in_changes_between_members_as_percent_of_their_mean_size": 300.0}, "r²SCAN-D4 against ωB97M-V": {"on_each_member's_sign": {"agree": 3, "disagree": 0}, "on_each_pair's_order": {"agree": 1, "disagree": 1, "too_close_to_tell": 1}, "mean_difference": 0.0933, "mean_absolute_difference_as_percent_of_the_mean_size": 2.1, "mean_absolute_difference_in_changes_between_members_as_percent_of_their_mean_size": 562.5}, "B2GP-PLYP-D3(BJ) against ωB97M-V": {"on_each_member's_sign": {"agree": 3, "disagree": 0}, "on_each_pair's_order": {"agree": 1, "disagree": 0, "too_close_to_tell": 2}, "mean_difference": 0.17, "mean_absolute_difference_as_percent_of_the_mean_size": 2.0, "mean_absolute_difference_in_changes_between_members_as_percent_of_their_mean_size": 225.0}}}, {"quantity": "the adiabatic electron affinity, in eV", "methods_and_checks": ["Single points in PySCF, in a triple-zeta basis with diffuse functions (quadruple zeta for CCSD(T)), on ωB97X-D3(BJ) structures, with a shared spin–orbit shift and, unless the value is vertical, zero-point energy. A member may never have been made. Each ion has the lowest form that any start reached. Other isomers weren't searched for, and may lie lower. The check that follows covers only the members that are marked as within it. On 36 measured adiabatic electron affinities of transition metals' compounds (mostly oxides and carbonyls, with only two halides), ωB97M-V is off by a mean of 0.20 eV (9.8%), which passes the limit of 12% that was set beforehand, as do its trends."], "members": [{"member": "Pt(CO)3", "ωB97M-V": 1.12, "PBE0-D3(BJ)": 1.43, "r²SCAN-D4": 1.62, "B2GP-PLYP-D3(BJ)": 1.33, "CCSD(T)": 1.24}, {"member": "Pt(CO)2(PF3)", "ωB97M-V": 1.33, "PBE0-D3(BJ)": 1.57, "r²SCAN-D4": 1.73, "B2GP-PLYP-D3(BJ)": 1.48}, {"member": "Pt(PF3)3", "ωB97M-V": 1.64, "PBE0-D3(BJ)": 1.75, "r²SCAN-D4": 1.85, "B2GP-PLYP-D3(BJ)": 1.72}], "agreement": {"margin": 0.05, "all methods": {"on_each_member's_sign": {"agree": 3, "disagree": 0}, "on_each_pair's_order": {"agree": 3, "disagree": 0}}, "PBE0-D3(BJ) against ωB97M-V": {"on_each_member's_sign": {"agree": 3, "disagree": 0}, "on_each_pair's_order": {"agree": 3, "disagree": 0}, "mean_difference": 0.22, "mean_absolute_difference_as_percent_of_the_mean_size": 16.1, "mean_absolute_difference_in_changes_between_members_as_percent_of_their_mean_size": 38.5}, "r²SCAN-D4 against ωB97M-V": {"on_each_member's_sign": {"agree": 3, "disagree": 0}, "on_each_pair's_order": {"agree": 3, "disagree": 0}, "mean_difference": 0.37, "mean_absolute_difference_as_percent_of_the_mean_size": 27.1, "mean_absolute_difference_in_changes_between_members_as_percent_of_their_mean_size": 55.8}, "B2GP-PLYP-D3(BJ) against ωB97M-V": {"on_each_member's_sign": {"agree": 3, "disagree": 0}, "on_each_pair's_order": {"agree": 3, "disagree": 0}, "mean_difference": 0.147, "mean_absolute_difference_as_percent_of_the_mean_size": 10.8, "mean_absolute_difference_in_changes_between_members_as_percent_of_their_mean_size": 25.0}}}, {"quantity": "the peak of the total cross section for ionisation by electrons, in Å²", "methods_and_checks": ["The binary-encounter-Bethe (BEB) model, on PySCF's Hartree–Fock orbitals with its threshold moved to DFT's ionisation energy, or on G₀W₀'s levels from ωB97X-D3(BJ). Both have core potentials beyond Ne. On 1 measured peak cross section of a transition metal's compound, BEB on Hartree–Fock's levels is off by 0.30 Å² (2.0%), but that is too few to judge."], "members": [{"member": "Pt(CO)3", "BEB on Hartree–Fock's levels": 13.4, "BEB on G₀W₀'s levels": 15.5}, {"member": "Pt(CO)2(PF3)", "BEB on Hartree–Fock's levels": 15.3, "BEB on G₀W₀'s levels": 18.3}, {"member": "Pt(PF3)3", "BEB on Hartree–Fock's levels": 19.9, "BEB on G₀W₀'s levels": 24.0}], "agreement": {"BEB on G₀W₀'s levels against BEB on Hartree–Fock's levels": {"on_each_member's_sign": {"agree": 3, "disagree": 0}, "on_each_pair's_order": {"agree": 3, "disagree": 0}, "mean_difference": 3.07, "mean_absolute_difference_as_percent_of_the_mean_size": 18.9, "mean_absolute_difference_in_changes_between_members_as_percent_of_their_mean_size": 30.8}}}, {"quantity": "the mean static electronic polarisability, in Å³", "methods_and_checks": ["ωB97M-V without its VV10 term, in PySCF, with all electrons in x2c-TZVPPall and diffuse functions. The polarisability is the electronic part alone, from the dipole in small static fields. The check that follows covers only the members that are marked as within it. On 16 measured polarisabilities (of hydrides, halides, three metallocenes and OsO4), ωB97M-V is off by a mean of 0.31 Å³ (3.6%), which passes the limit of 6% that was set beforehand, as do its trends."], "members": [{"member": "Pt(CO)3", "ωB97M-V": 12.1}, {"member": "Pt(CO)2(PF3)", "ωB97M-V": 13.4}, {"member": "Pt(PF3)3", "ωB97M-V": 16.1}]}]}